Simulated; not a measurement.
{"formula": "HfNb2Mn3", "space_group": "P4/mmm", "property": "relaxed structure and formation energy", "method": {"name": "r²SCAN", "program": "dft", "known_error": "On magnetic metals in our tests, it missed measured formation enthalpies by 0.08 eV per atom and volumes by 2% on average. Its competing phases and elements may have used any of our builds. Put on one zero, their energies agreed within 0.13 meV per atom in nine of ten, but about one magnetic run in fifty ended in another state."}, "notes": ["A learned potential took the relaxation's first steps, and DFT finished it. No distortion of lower symmetry was looked for, except any that an order of spins or orbitals brings, so the crystal may be unstable against one.", "The values with spin–orbit coupling rest on a further run, with no atom moved and the spins started along c. All the others leave it out.", "The hull is built from a list of measured and predicted phases of these elements, in the same method. Most of those were relaxed by a learned potential and then loosely by DFT, which in a few left the potential's cell as it was.", "In our tests the cohesive energies of 22 transition metals missed by 0.4 eV per atom on average, and a compound carries its elements' errors in proportion.", "The states at the Fermi level are averaged over about 0.1 eV.", "A label such as Mn1 counts that element's sites, in the structure's order.", "The formation energy is relative to hcp Hf, bcc Nb and antiferromagnetic δ-Mn (lower in r²SCAN than its usual form).", "Our list of phases has no other structure of this formula, so none was compared."], "caution": "Some of these results are doubtful; see the notes after them.", "structure": {"cell": {"a": 3.074, "c": 9.261}, "sites": [["Hf", "1a", 0, 0, 0], ["Nb", "2g", 0, 0, 0.3344], ["Mn", "1d", 0.5, 0.5, 0.5], ["Mn", "2h", 0.5, 0.5, 0.1773]], "relaxed_in": "r²SCAN", "before_relaxation": {"source": "a calculated one from the Alexandria database", "space_group": "P4/mmm", "cell": {"a": 3.095, "c": 9.311}, "sites": [["Hf", "1a", 0, 0, 0], ["Nb", "2g", 0, 0, 0.3344], ["Mn", "1d", 0.5, 0.5, 0.5], ["Mn", "2h", 0.5, 0.5, 0.1765]]}}, "values": {"formation_energy_eV_per_atom": 0.014, "energy_above_hull_meV_per_atom": 123, "cohesive_energy_eV_per_atom": 4.81, "band_gap_eV": 0.0, "states_at_fermi_level_per_eV_per_atom": 0.63, "unenhanced_sommerfeld_coefficient_mJ_per_K2_per_mol_of_atoms": 1.48, "density_g_per_cm3": 10.04, "volume_Å3_per_atom": 14.59, "magnetic_order": "ferromagnetic", "kind_of_order_is_decided_in_this_method": false, "net_moment_μB_per_formula_unit": 0.34, "formation_energy_with_spin_orbit_eV_per_atom": 0.007, "band_gap_with_spin_orbit_eV": 0.0, "states_at_fermi_level_with_spin_orbit_per_eV_per_atom": 0.63, "dimensions_of_bonding": 3, "is_polar": false, "nearest_neighbours_Å": {"Nb–Mn": 2.62, "Hf–Mn": 2.72}, "neighbours": {"Hf": "8 Mn at 2.72 Å, 4 Hf at 3.07 Å and 2 Nb at 3.10 Å", "Nb": "8 Mn (4 at 2.62 and 4 at 2.66 Å), 5 Nb at 3.07 Å and 1 Hf at 3.10 Å", "Mn1": "8 Nb at 2.66 Å and 6 Mn (2 at 2.99 and 4 at 3.07 Å)", "Mn2": "4 Nb at 2.62 Å, 4 Hf at 2.72 Å and 5 Mn (1 at 2.99 and 4 at 3.07 Å)"}, "lowest_mixture_of_other_formulas": [{"formula": "HfMn2", "space_group": "P6_3/mmc", "share_of_atoms": 0.417, "formation_energy_eV_per_atom": -0.192, "structure_is_from": "the Materials Project"}, {"formula": "HfNb3Mn8", "space_group": "Cm", "share_of_atoms": 0.333, "formation_energy_eV_per_atom": -0.088, "structure_is_from": "Alexandria"}, {"formula": "Nb", "share_of_atoms": 0.25}], "energy_above_that_mixture_meV_per_atom": 123}, "notes_on_the_results": {"notes": ["The magnetic order is undecided, since the lowest states are too close to rank with confidence. DFT often gives a metal weak moments that the real one lacks, so this one's may not be real."]}, "run_times": {"relaxation_and_ground_state": ["The learned potential PET-OMat, first guess at the structure, which DFT may not use (6 atoms): 11 s on 4 vCPUs (AMD EPYC).", "r²SCAN single point, 18 runs: from 7 s (6 atoms, 384 k-points, light settings) to 49 s (12 atoms, 196 k-points, spin-polarised, light settings) on 4 vCPUs (AMD EPYC), summing to 7.5 min.", "r²SCAN relaxation (6 atoms, 432 k-points, 5 steps): 12 s on 4 vCPUs (AMD EPYC).", "r²SCAN single point, 7 runs (spin-polarised, light settings): from 27 s (6 atoms, 324 k-points) to 5.8 min (12 atoms, 192 k-points) on 4 vCPUs (AMD EPYC), summing to 12 min.", "r²SCAN single point (12 atoms, 192 k-points, spin-polarised, light settings): 2.1 min on 16 vCPUs (AMD EPYC).", "r²SCAN single point, with its SCF unconverged (12 atoms, 192 k-points, spin-polarised, light settings): 5.0 min on 4 vCPUs (AMD EPYC).", "r²SCAN relaxation, 2 runs (12 atoms, 243 k-points, spin-polarised, 11 steps): 1.7 to 2.0 min each on 16 vCPUs (AMD EPYC).", "r²SCAN single point with band energies (6 atoms, 1,014 k-points, bands at 234 k-points, spin-polarised): 12 s on 16 vCPUs (AMD EPYC).", "r²SCAN single point with density of states (6 atoms, 200 k-points, 1,600-point k-mesh for the density of states, spin-polarised): 20 s on 4 vCPUs (AMD EPYC).", "r²SCAN+SOC single point with density of states (6 atoms, 200 k-points, 1,600-point k-mesh for the density of states): 19 s on 16 vCPUs (AMD EPYC).", "Together these used 3.4 vCPU-hours."]}}